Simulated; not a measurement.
{"formula": "ZrTaNi6", "space_group": "P-6m2", "property": "electric field gradients and quadrupole couplings", "method": {"name": "r²SCAN", "program": "our DFT code", "known_error": "In our tests on 74 crystals, 83 quadrupole couplings of various elements lay typically 10% from the measured ones, and within 25% four times in five, though small ones can be far off."}, "notes": ["The gradients are for atoms at rest. Vzz is the tensor's principal value of largest size. A coupling is the size of eQVzz/h, for the isotope's tabulated quadrupole moment Q (Stone, IAEA, INDC(NDS)-0833, 2021). A site's number counts its element's sites in the structure's order.", "Spin–orbit coupling is left out, which can move the gradients at and beside Ta. In our tests it moved some heavy elements' by next to nothing, and Bi's in Bi₂Se₃ by over half."], "caution": "Some of these results are doubtful; see the notes after them.", "structure": {"cell": {"a": 5.167, "c": 4.278}, "sites": [["Zr", "1a", 0, 0, 0], ["Ta", "1d", "1/3", "2/3", 0.5], ["Ni", "3j", 0.5044, 0.4956, 0], ["Ni", "3k", 0.8238, 0.1762, 0.5]], "relaxed_in": "r²SCAN", "starting_structure": "a calculated one, made by putting other elements into a structure from the Materials Project or the Crystallography Open Database and relaxing it with the learned potential PET-OMat"}, "values": {"sites": {"Zr": {"Vzz_1e21_V_per_m2": -5.11, "asymmetry": 0.0, "isotope": "91Zr", "quadrupole_coupling_size_MHz": 21.8, "highest_NQR_line_MHz": 6.53}, "Ta": {"Vzz_1e21_V_per_m2": -12.5, "asymmetry": 0.0, "isotope": "181Ta", "quadrupole_coupling_size_MHz": 959, "highest_NQR_line_MHz": 206}, "Ni1": {"Vzz_1e21_V_per_m2": 3.62, "asymmetry": 0.82, "Vzz_axis": "at right angles to c (towards a neighbouring Zr)", "isotope": "61Ni", "quadrupole_coupling_size_MHz": 14.2, "highest_NQR_line_MHz": 7.85}, "Ni2": {"Vzz_1e21_V_per_m2": -4.46, "asymmetry": 0.63, "Vzz_axis": "along c", "isotope": "61Ni", "quadrupole_coupling_size_MHz": 17.5, "highest_NQR_line_MHz": 9.29}}}, "ground_state": {"method": "r²SCAN", "program": "our DFT code", "energy_above_hull_meV_per_atom": 11, "magnetic_order": "none"}, "notes_on_the_results": {"notes": ["By Löwdin's projections, Ni1's d orbitals hold 8.84 electrons, and dxy + dx²−y² − (dxz + dyz)/2 − dz² is −0.03, with z along the axis of Vzz; Ni2's d orbitals hold 8.84 electrons, and dxy + dx²−y² − (dxz + dyz)/2 − dz² is −0.10, with z along the axis of Vzz. These counts move charge from anions to cations, so they compare only between sites with like neighbours, and to about 0.03 electron. A positive imbalance makes Vzz more positive, but uneven p orbitals, which aren't counted, often outweigh it.", "The gradient at Ni1 and Ni2 is less sure than the known error says. In our repeats of gradients over 0.3 × 10²¹ V/m² that passed our other checks, our DFT code's and VASP's sizes differed by over a quarter at 17 of 48 sites of Ni and 12 of 44 of Ir, against 4% of all others.", "At Zr and Ta, a coarser mesh of k-points may change the gradient by up to a quarter, or by 0.04 × 10²¹ V/m² where it is small.", "Where the asymmetry is near 1, Vzz's sign and axis say little."]}, "run_times": {"this_property": ["Our DFT code, r²SCAN single point with electric field gradients (8 atoms, 4,864 k-points): 34 s on 16 vCPUs (AMD EPYC).", "Our DFT code, r²SCAN single point with electric field gradients (8 atoms, 2,160 k-points): 58 s on 4 vCPUs (AMD EPYC).", "Our DFT code, r²SCAN single point (8 atoms, 1,200 k-points): 48 s on 4 vCPUs (AMD EPYC).", "Together these used 16 vCPU-minutes."]}}